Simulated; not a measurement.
{"formula": "CdF2", "space_group": "Fm-3m", "property": "the optical frequencies, with the atoms that move in each", "method": {"name": "lattice dynamics at Γ, starting from the crystal as relaxed in HSEsol", "program": "our DFT code", "run_in": "HSEsol", "as_run": ["Our DFT code calculated the vibrations at Γ by perturbation theory in HSEsol, for the relaxed crystal."], "in_general": "The harmonic frequencies at the zone centre of the primitive cell are calculated in the ground state's own method and magnetic order, for a metal or an insulator. They leave out the longitudinal shift, anharmonicity and the rest of the zone, so they can't show that a crystal is stable. Against 15 or more crystals' measurements, r²SCAN's and HSE06's highest frequency was typically 2 or 3% off, more if soft. Our DFT code gives the force constants, or VASP the forces on displaced atoms, from which our own scripts take them. The scripts impose the crystal's symmetry and the acoustic sum rule, and find the modes."}, "notes": ["Our DFT code calculated the vibrations at Γ by perturbation theory in HSEsol, for the relaxed crystal."], "structure": {"cell": {"a": 5.345}, "sites": [["Cd", "4a", 0, 0, 0], ["F", "8c", 0.25, 0.25, 0.25]], "relaxed_in": "HSEsol", "starting_structure": "a measured one from the Crystallography Open Database"}, "values": {"lowest_optical_vibration_at_Γ_in_cm⁻¹": 222, "highest_vibration_at_Γ_without_the_longitudinal_shift_in_cm⁻¹": 314}, "notes_on_the_results": {"notes": ["Optical vibrations at Γ in cm⁻¹, each with the element that has the largest share of its kinetic energy: 222 (×3, 75% F), 314 (×3, 100% F). In a polar crystal these are the transverse frequencies.", "Each element's frequency in cm⁻¹, if one of its atoms moved in every primitive cell, all in step, with the other atoms held, as a root mean square over sites and directions: Cd 111 and F 260. That leaves out the forces between an atom and its own copies, the nearest 3.8 Å away, so an atom that moved alone could be far faster. The root mean square of all the frequencies at Γ, with the three acoustic ones as zero, is 222 cm⁻¹."]}, "run_times": {"this_calculation": ["Our DFT code, HSEsol DFPT Γ-point phonons with their ground state (3 atoms, 6×6×6 k-mesh): 43 s on 16 vCPUs (Intel Xeon)."]}}